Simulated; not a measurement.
{"formula": "SrTeSe2", "space_group": "Pmn2_1", "property": "Raman spectrum", "method": {"name": "harmonic modes at Γ, from force constants by displacements in r²SCAN+rVV10, and Born charges and Raman tensors by perturbation theory in r²SCAN, with Placzek's formula for a powder's areas at 532 nm and 300 K, off resonance", "program": "The DFT code, with our own scripts for the modes, their symmetries and their areas", "known_error": "In our tests on 40 insulators, half of 110 measured Raman lines were met within 1.4%, and nine in ten within 7%; the line of largest area was the one that is measured strongest in 8 of 10 crystals (whose spectra we took from memory), and no efficiency was set against a measured one."}, "notes": ["Strongest means of largest area. Widths aren't calculated, and a narrow line may stand taller.", "Only a few kinds of bond are examined in naming a mode's motion, so it may also stretch others.", "Stability away from Γ wasn't calculated.", "The values leave out spin–orbit coupling.", "The remaining notes are on the crystal's structure and ground state.", "Without spin–orbit coupling, a narrow gap in r²SCAN+rVV10 of a compound of Sb, Te, Hg or Tl can be too wide as well as too narrow."], "caution": "Some of these results are doubtful; see the notes after them.", "structure": {"cell": {"a": 7.893, "b": 4.602, "c": 6.924}, "sites": [["Sr", "2a", 0, 0.2269, 0], ["Te", "2a", 0, 0.5835, 0.4159], ["Se", "4b", 0.2365, 0.7428, 0.1664]], "relaxed_in": "r²SCAN+rVV10", "starting_structure": "a calculated one from the Alexandria database"}, "values": {"lines_allowed_by_symmetry": 21, "strongest_line_cm-1": 167, "strongest_line_percent_of_area": 23, "strongest_line_efficiency_1e-9_per_cm_per_sr": 72000, "total_efficiency_1e-9_per_cm_per_sr": 310000, "lines": [{"frequency_cm-1": 47, "symmetry": "A1", "area_percent_of_strongest": null, "kinetic_energy_and_motion": "Te 62%, Se 22%, Sr 17%"}, {"frequency_cm-1": 60, "symmetry": "A1", "area_percent_of_strongest": 3, "kinetic_energy_and_motion": "Se 39%, Sr 35%, Te 26%"}, {"frequency_cm-1": 63, "symmetry": "A2", "area_percent_of_strongest": 2, "kinetic_energy_and_motion": "Te 53%, Se 26%, Sr 20%"}, {"frequency_cm-1": 68, "symmetry": "B1", "area_percent_of_strongest": 26, "kinetic_energy_and_motion": "Se 39%, Sr 32%, Te 29%"}, {"frequency_cm-1": 72, "symmetry": "B2", "area_percent_of_strongest": 3, "kinetic_energy_and_motion": "Te 59%, Sr 28%"}, {"frequency_cm-1": 83, "symmetry": "B1", "area_percent_of_strongest": 72, "kinetic_energy_and_motion": "Se 94%"}, {"frequency_cm-1": 98, "symmetry": "A1", "area_percent_of_strongest": 17, "kinetic_energy_and_motion": "Te 42%, Se 37%, Sr 21%"}, {"frequency_cm-1": 99, "symmetry": "A2", "area_percent_of_strongest": "<1", "kinetic_energy_and_motion": "Se 89%"}, {"frequency_cm-1": 101, "symmetry": "B2", "area_percent_of_strongest": 1, "kinetic_energy_and_motion": "Sr 46%, Te 38%, Se 16%"}, {"frequency_cm-1": 113, "symmetry": "A2", "area_percent_of_strongest": "<1", "kinetic_energy_and_motion": "Se 85%"}, {"frequency_cm-1": 117, "symmetry": "B2", "area_percent_of_strongest": 4, "kinetic_energy_and_motion": "Se 50%, Sr 44%"}, {"frequency_cm-1": 125, "symmetry": "A1", "area_percent_of_strongest": 47, "kinetic_energy_and_motion": "Sr 60%, Se 35%"}, {"frequency_cm-1": 128, "symmetry": "A2", "area_percent_of_strongest": "<1", "kinetic_energy_and_motion": "Sr 59%, Se 40%"}, {"frequency_cm-1": 144, "symmetry": "B2", "area_percent_of_strongest": 9, "kinetic_energy_and_motion": "Sr 39%, Se 36%, Te 26%"}, {"frequency_cm-1": 152, "symmetry": "B1", "area_percent_of_strongest": 47, "kinetic_energy_and_motion": "Se 59%, Sr 22%, Te 20%; stretches Te–Se"}, {"frequency_cm-1": 154, "symmetry": "B1", "area_percent_of_strongest": 33, "kinetic_energy_and_motion": "Se 66%, Sr 22%; stretches Te–Se"}, {"frequency_cm-1": 161, "symmetry": "A1", "area_percent_of_strongest": 47, "kinetic_energy_and_motion": "Se 61%, Sr 29%"}, {"frequency_cm-1": 162, "symmetry": "B2", "area_percent_of_strongest": 10, "kinetic_energy_and_motion": "Se 85%"}, {"frequency_cm-1": 167, "symmetry": "A1", "area_percent_of_strongest": 100, "kinetic_energy_and_motion": "Se 65%, Te 22%; stretches Te–Se"}, {"frequency_cm-1": 196, "symmetry": "A2", "area_percent_of_strongest": "<1", "kinetic_energy_and_motion": "Se 60%, Te 34%; stretches Te–Se"}, {"frequency_cm-1": 204, "symmetry": "B2", "area_percent_of_strongest": 2, "kinetic_energy_and_motion": "Se 59%, Te 36%; stretches Te–Se"}], "optical_modes_by_where_symmetry_allows_them": {"Raman": "5A2", "Raman and infrared": "6A1 + 4B1 + 6B2"}, "mean_electronic_permittivity": 9.81}, "ground_state": {"method": "r²SCAN+rVV10", "program": "dft", "energy_above_hull_meV_per_atom": 71, "magnetic_order": "none"}, "notes_on_the_results": {"notes": ["Its lines under 50 cm⁻¹ aren't counted among the strongest, in the shares or in the efficiencies. They lie close to the laser's own line, and their areas go nearly as the inverse square of an unsure frequency. As calculated, and in percent of the strongest line above 50 cm⁻¹, the area is 248 at 47 cm⁻¹.", "The line at 83 cm⁻¹ is 72% as strong as the strongest, so the calculation's error could make them change places.", "In the vibration at 167 cm⁻¹, with the largest move of an atom taken as 0.1 Å, the first-order changes of length include −0.10 to +0.13 Å for Te–Se (2.65 to 3.10 Å long, and changing most at 2.65) and −0.09 to +0.10 Å for Sr–Se (3.11 to 3.23 Å long, and changing most at 3.23).", "With a least direct gap of only 1.26 eV in r²SCAN+rVV10, the Raman strengths are rough, and in our test a gap of 1.2 eV gave ZnO the wrong strongest line. They grow fast as a gap narrows, so any error in the gap shows in them, and a laser of 2.33 eV that is near the real gap, or above it, gives other strengths, by resonance.", "Polar modes are given at their transverse frequencies, with only the Raman area that is scattered within about 15 cm⁻¹ of those. Their longitudinal and oblique waves scatter at other frequencies, up to 210 cm⁻¹, and are left out of the lines, the total and the shares."]}, "run_times": {"this_property": ["r²SCAN+rVV10 finite-difference Γ-point phonons with their ground state (8 atoms, 90 k-points): 92 s on 16 vCPUs (Intel Xeon).", "r²SCAN DFPT permittivity and Born charges with their ground state (8 atoms, 90 k-points, further k-points of its own for the field's response): 40 s on 16 vCPUs (Intel Xeon).", "r²SCAN DFPT Raman tensors and χ⁽²⁾ with their ground state (8 atoms, 60 k-points, 175-point k-mesh for the density and further k-points of its own for the field's response): 5.8 min on 16 vCPUs (Intel Xeon).", "Together these used 2.1 vCPU-hours."]}}